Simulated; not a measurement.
{"formula": "CaBi2O4", "space_group": "R3m", "property": "spin–orbit splittings at the band edges", "method": {"name": "r²SCAN with spin–orbit coupling", "program": "dft", "known_error": "In our tests on 11 semiconductors with no atom heavier than tellurium, r²SCAN's split-off energies were typically 5% under the measured ones (in Carrier and Wei, arXiv:cond-mat/0403409), while its gaps are usually too narrow, and its spin splittings have had only one test against measurement (Sakano et al., arXiv:1205.3005)."}, "notes": ["The bands, and so the gap, were made self-consistent with spin–orbit coupling, with no atom moved.", "Coordinates of k are in the reciprocal axes of the conventional cell.", "The remaining notes are on the crystal's structure and ground state.", "The gap in r²SCAN is typically 20 to 30% too narrow, by our tests.", "With spin–orbit coupling a gap in r²SCAN is usually too narrow, so it needn't be nearer the real one than the gap without."], "values": {"r²SCAN_gap_without_the_coupling_eV": 1.79, "r²SCAN_gap_with_the_coupling_eV": 1.47, "valence_top_at": "near k = (0.39, 0.22, 0.5)", "conduction_bottom_at": "near k = (0.01, 0.01, 0)", "valence_spin_splitting_meV": 10, "conduction_spin_splitting_meV": 19, "conduction_spin_splitting_coefficient_α_eV_Å": 0.38}, "structure": {"cell": {"a": 7.008, "c": 17.048}, "sites": [["Ca", "3a", 0, 0, 0], ["Ca", "3a", 0, 0, 0.3758], ["Bi", "3a", 0, 0, 0.6188], ["Bi", "9b", 0.1683, 0.8317, 0.8306], ["O", "3a", 0, 0, 0.2381], ["O", "3a", 0, 0, 0.7474], ["O", "9b", 0.1536, 0.8464, 0.0891], ["O", "9b", 0.1787, 0.8213, 0.5831]], "relaxed_in": "r²SCAN", "starting_structure": "a calculated one from the Materials Project"}, "ground_state": {"method": "r²SCAN", "program": "dft", "energy_above_hull_meV_per_atom": 148, "magnetic_order": "none"}, "notes_on_the_results": {"notes": ["Without the coupling, neither edge is a threefold level that lies clear of the other bands, so no split-off energy is given.", "Spins at the valence edge: the band's two branches lie 10 meV apart. The edge lies 0.199 Å⁻¹ from the zone-boundary point k = (0.5, 0, 0.5), where time reversal makes them meet, and 16 meV higher than the band there. That is more than the splitting, so the edge has been moved by something else, and no linear coefficient describes it. Close to that point the band's branches part by 2αk, with α of 0.06 eV Å roughly along [2 1 1], under 0.05 along [0 1 0], and next to nothing at right angles to both, which doesn't count as the edge's.", "Spins at the conduction edge: the band's two branches lie 19 meV apart. The edge lies 0.025 Å⁻¹ from Γ, where time reversal makes them meet, and 4.8 meV lower than the band there. Near Γ they part by 2αk, with a linear coefficient α of 0.38 eV Å across [0 0 1] and next to nothing along it. The spins circle round the point at right angles to k, in Rashba's pattern. Their component along any one axis makes up at most 50% of their squared length, with each direction of k weighted by its splitting squared. Rashba's pattern makes up 100% of the spins' squared length, with the same weights.", "The remaining notes are on the crystal's structure and ground state.", "The crystal lies 148 meV per atom above another structure of this formula, one from the Materials Project in space group C2/c."]}, "run_times": {"this_property": ["r²SCAN+SOC single point with band energies (14 atoms, 50 k-points, with a search for the band edges over many further k-points): 40 s on 16 vCPUs (AMD EPYC)."]}}